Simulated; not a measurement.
{"formula": "CaIn2O4", "space_group": "Fd-3m", "property": "point defect", "of": {"defect": "In on Ca's site"}, "method": {"name": "r²SCAN supercell at one k-point, searched from several starting structures in PBEsol, relaxed in VASP, given its energies by single points in our DFT code, corrected for its size, and set against HSE06's band edges", "program": "VASP 6.6.1 for the supercells' structures, with our DFT code for their energies, our DFT code for the band edges and the permittivity, and pydefect 0.10.1 for the correction", "known_error": "This sort of defect wasn't checked systematically, but donors' levels deeper than 0.1 eV were 0.4 eV from measured ones on average, and anion vacancies' 0.6 eV; formation energies were 0.5 eV off for Schottky and Frenkel pairs, nearly all in halides, and a like calculation of neutral oxygen vacancies was 0.8 eV off. All those tests but the oxygen vacancies' had VASP's energies for the supercells, and not our DFT code's. The cells weren't relaxed again in our DFT code, which would usually change the energies only slightly."}, "notes": ["Charges from +1 to −1 were calculated, in a supercell of 84 atoms whose images lie 11.4 Å apart. There, at one mean-value k-point, away from Γ, VASP relaxed nine defect structures with PBEsol, and then, with r²SCAN, the best at each charge that the defect held. A relaxation stops, often at its first step in the second functional, once it is predicted to gain under 4 meV more in the first or 8 meV in the second, and that gain is counted. One that runs out of steps may have up to 50 meV left. The size correction (after Kumagai and Oba) uses a static permittivity of 9.3.", "The remaining notes are on the crystal's structure and ground state.", "The gap in r²SCAN is typically 20 to 30% too narrow, by our tests."], "caution": "Some of these results are doubtful; see the notes after them.", "values": {"host_band_gap_eV": 3.56, "stable_charges": [1, 0], "further_charges_may_be_stable": true, "transition_levels": [{"charges": "+1/0", "above_valence_band_eV": null, "below_conduction_band_eV": null}], "formation_energy_with_fermi_level_at_valence_band_top_eV": {"+1": -3.02, "0": null}, "formation_energy_with_fermi_level_in_mid_gap_eV": -1.24, "growth_for_these_energies": {"favours_the_defect": "most", "chemical_potentials_from_elements_at_0_K_eV": {"In": 0.0, "Ca": -3.4}, "in_equilibrium_with": ["elemental In", "solid In₂O₃ from the Materials Project"]}, "opposite_growth": {"chemical_potentials_from_elements_at_0_K_eV": {"In": -3.0, "Ca": -5.34}, "in_equilibrium_with": ["O₂ gas at 1000 K and 1 bar", "solid CaO from the Materials Project"], "adds_to_formation_energy_eV": 1.07}, "unpaired_electrons": {"+1": 0, "0": 1}}, "structure": {"origin_choice": 2, "cell": {"a": 9.28}, "sites": [["Ca", "8a", 0.125, 0.125, 0.125], ["In", "16d", 0.5, 0.5, 0.5], ["O", "32e", 0.264, 0.264, 0.264]], "relaxed_in": "r²SCAN", "starting_structure": "a calculated one from the Materials Project"}, "ground_state": {"method": "r²SCAN", "program": "our DFT code", "energy_above_hull_meV_per_atom": 16, "magnetic_order": "none"}, "notes_on_the_results": {"notes": ["Aligned by the mean electrostatic potential, HSE06's valence-band top lies 0.69 eV below r²SCAN's, and its conduction-band bottom 0.23 eV above r²SCAN's, whose gap is 2.64 eV with the supercell's settings. Unless it is said below, a deep level stays put while those edges move, so its depth changes by that edge's shift.", "The formation energies and levels are from single points in our DFT code with r²SCAN, at the same k-point, on the structures that VASP relaxed: the perfect cell's and the defect's at charges of +1, 0 and −1, and also as the trapped electron distorts it. The elements' energies are our DFT code's too, as the chemical potentials are. The structures, the spins, the orbitals that decide which states count and the relaxation that follows a capture are VASP's. So are r²SCAN's own gap and band edges above.", "It isn't known whether the defect can turn negative.", "At a charge of +1, it has 4 O at 2.09 Å, where Ca had 4 O at 2.23 Å. At a charge of 0 the defect has the localised electron. 26% of its orbital is on one In, with 29% in all on four O nearby. The In's 4 bonds to O, of 2.09 Å, lengthen by 0.11 Å.", "The following capture's numbers are only for information, and aren't settled, since the energy of one of its two charges isn't. At a charge of 0 the defect can capture a hole from the valence-band top, which frees 3.41 eV. The atoms then move, by 1.4 amu^½ Å in mass-weighted distance, and give 0.87 eV to phonons, so the emission peaks at 2.53 eV. Of that relaxation, 0.32 eV is the correction for the cell's size, mostly for the ions' polarisation beyond it. The motion and its forces are only those within the cell. By the forces that set off that motion, the phonons' mean energy is 64 meV, and so the Huang–Rhys factor is 14. That makes the band 0.56 eV wide at half its height in the cold, and 0.61 eV at 300 K. The two states' parabolas cross 1.8 eV up, which is the classical barrier to capture without light. Any error in HSE06's gap passes into these energies.", "At a charge of −1 the extra electrons spread widely from each of the search's usual starting structures that settled in PBEsol, whose conduction band lies too low. So three distorted starting structures were relaxed again at a k-point where that band lies 0.86 eV higher. None gave a settled structure with those electrons localised in the gap. A DX centre isn't ruled out.", "At a charge of 0 the electron is loosely trapped. In our tests such ones came out up to 1.1 eV deeper than in HSE06, so that charge's energy and levels aren't settled.", "These numbers aren't settled, and are only for information. With the Fermi level at the valence-band top, the formation energy came out at 0.39 eV at a charge of 0. A localised carrier's energy is from an orbital of the distorted cell without it, and moves with its band edge from r²SCAN to HSE06. Counted from the valence-band top, the runs put the level (+1/0) at 3.40 eV.", "O₂ is taken as no richer than at 1000 K and 1 bar, and all else is at 0 K. With the Fermi level less than 3.02 eV above the valence-band top its energy is below zero, so it would form until it had pushed the Fermi level back.", "Only the nearest neighbours are listed, so longer bonds may be left out. HSE06 often makes so wide a gap too narrow, by a few tenths of an eV or, in the widest, by over 2 eV, so levels may lie further from one edge or both than is given, and one just inside the true gap may be missed. The edges' error also passes into the formation energies of charged states, and of those with a shallow or localised carrier.", "The remaining notes are on the crystal's structure and ground state.", "The crystal lies 16 meV per atom above another structure of this formula, one built by analogy with a form of SrIn₂O₄, in space group Pnma."]}, "run_times": {"this_property": ["Our DFT code, r²SCAN single point, 6 runs: from 6 s (14 atoms, 4×4×4 k-mesh) to 80 s (84 atoms, 1 k-point, charged cell) on 4 vCPUs (Intel Xeon), summing to 5.2 min.", "Our DFT code, HSE06 single point with band energies (14 atoms, 4×4×4 k-mesh, bands at 1 k-point): 21 s on 16 vCPUs (Intel Xeon).", "Our DFT code, r²SCAN single point with band energies, 2 runs (14 atoms, 5×5×5 k-mesh): 4 s (bands at 4 k-points) and 13 s (bands at 16 k-points) on 4 vCPUs (Intel Xeon).", "Our DFT code, r²SCAN DFPT Γ-point phonons, permittivity and Born charges with their ground state (14 atoms, 4×4×4 k-mesh, further k-points of its own for the field's response): 55 s on 4 vCPUs (Intel Xeon 6975P-C).", "pydefect, finite-size charge corrections, 13 runs: 2 to 4 s each on 4 vCPUs (AMD EPYC), summing to 39 s.", "Its runs, timed or not, include those on the perfect crystal, and any on an element, but not those behind its hull of competing phases."]}}